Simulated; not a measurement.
{"formula": "Sc3OsC4", "space_group": "C2/m", "property": "Seebeck coefficient against doping and temperature", "of": {"carriers": "holes"}, "method": {"name": "Boltzmann equation at a constant relaxation time, on HSE06's bands with spin–orbit coupling, as our own script fitted them to its levels and r²SCAN's", "program": "The DFT code and BoltzTraP2 26.3.1", "known_error": "In our tests on five undoped semimetals at 300 K, it had the wrong sign in two, and missed the measured coefficients by 8 to 79 μV/K, while it gave another, Fe₂VAl, a false gap of about 1 eV. In later tests with the DFT code on ScAs and WSi₂, whose bands overlap by over 1 eV, it had the right signs, and missed their small coefficients by up to 7 μV/K. Our only test on a doped crystal whose bands overlap by over 0.1 eV in r²SCAN was Cu₃SbSe₄, which is really a semiconductor, and there it missed measured coefficients by up to 370 μV/K."}, "notes": ["Each mass is that of one parabolic band with as many holes and the same conductivity or Seebeck coefficient. Those are of the holes alone, and count the undoped crystal's own among them.", "The values without an axis are for grains of all orientations side by side. In so low a symmetry the axes are the conductivity's principal ones, which are found anew at each doping and temperature.", "While one sign of carrier conducts, the coefficient depends on how the relaxation time changes with energy, and not on its length. The second set of values has scattering in proportion to the density of states, which in doped crystals missed measurements by more, nearly always falling short, and sometimes had the wrong sign. Among undoped semimetals it had the measured sign in CoSi, NbP, NbAs, TaAs and ScAs, but on r²SCAN's bands not in Fe₂VAl.", "Doping only moves the Fermi level in the static crystal's bands, which is crude at 10²¹ per cm³. Phonon drag and polarons are left out, and whether the crystal can be so doped or so heated isn't calculated."], "caution": "Some of these results are doubtful; see the notes after them.", "values": {"net_doping_per_cm3": [1e+18, 1e+19, 1e+20, 1e+21], "seebeck_coefficient_microvolt_per_K": {"300 K": [12, 12, 12, 16], "600 K": [24, 24, 25, 26], "900 K": [30, 30, 30, 31]}, "seebeck_coefficient_with_scattering_by_density_of_states_microvolt_per_K": {"300 K": [-15, -15, -17, -9], "600 K": [-9, -9, -10, -4], "900 K": [4, 4, 4, 5]}, "seebeck_coefficient_by_axis_microvolt_per_K": {"best conducting": {"300 K": [14, 14, 14, 19], "600 K": [28, 29, 29, 30], "900 K": [36, 36, 36, 36]}, "second": {"300 K": [5, 5, 4, 3], "600 K": [10, 10, 10, 5], "900 K": [11, 11, 10, 5]}, "third": {"300 K": [19, 19, 20, 26], "600 K": [33, 33, 34, 40], "900 K": [38, 38, 40, 46]}}, "conductivity_over_relaxation_time_1e18_per_ohm_m_s": {"300 K": [130, 130, 130, 150], "600 K": [130, 130, 130, 150], "900 K": [130, 130, 140, 150]}, "conductivity_over_relaxation_time_by_axis_1e18_per_ohm_m_s": {"best conducting": {"300 K": [260, 260, 260, 310], "600 K": [260, 260, 260, 310], "900 K": [260, 260, 270, 310]}, "second": {"300 K": [100, 100, 100, 100], "600 K": [98, 98, 99, 100], "900 K": [96, 96, 97, 100]}, "third": {"300 K": [40, 40, 41, 52], "600 K": [42, 42, 43, 52], "900 K": [44, 44, 45, 53]}}, "undoped_seebeck_coefficient_microvolt_per_K": {"300 K": 12, "600 K": 24, "900 K": 30}, "undoped_seebeck_coefficient_with_scattering_by_density_of_states_microvolt_per_K": {"300 K": -15, "600 K": -9, "900 K": 4}, "undoped_seebeck_coefficient_by_axis_microvolt_per_K": {"best conducting": {"300 K": 14, "600 K": 28, "900 K": 36}, "second": {"300 K": 5, "600 K": 10, "900 K": 11}, "third": {"300 K": 19, "600 K": 33, "900 K": 38}}, "undoped_conductivity_over_relaxation_time_1e18_per_ohm_m_s": {"300 K": 130, "600 K": 130, "900 K": 130}, "undoped_conductivity_over_relaxation_time_by_axis_1e18_per_ohm_m_s": {"best conducting": {"300 K": 260, "600 K": 260, "900 K": 260}, "second": {"300 K": 100, "600 K": 98, "900 K": 96}, "third": {"300 K": 40, "600 K": 42, "900 K": 44}}, "undoped_carriers_of_each_sign_per_cm3": {"300 K": 1e+21, "600 K": 1.1e+21, "900 K": 1.1e+21}, "fermi_level_below_the_valence_band_top_eV": {"300 K": [0.41, 0.41, 0.42, 0.49], "600 K": [0.4, 0.4, 0.41, 0.49], "900 K": [0.39, 0.4, 0.4, 0.48]}, "conductivity_mass_in_electron_masses": {"300 K": [0.34, 0.35, 0.35, 0.42], "600 K": [0.37, 0.37, 0.37, 0.43], "900 K": [0.4, 0.4, 0.41, 0.46]}, "seebeck_mass_in_electron_masses": {"300 K": [1.0, 1.0, 1.1, 1.5], "600 K": [1.1, 1.1, 1.2, 1.3], "900 K": [1.1, 1.1, 1.2, 1.2]}, "highest_power_factor_over_relaxation_time_1e10_W_per_m_K2_s": {"300 K": 4.0, "600 K": 10, "900 K": 15}, "doping_at_that_power_factor_per_cm3": {"300 K": 1e+21, "600 K": 1e+21, "900 K": 9e+20}, "seebeck_coefficient_at_that_power_factor_microvolt_per_K": {"300 K": 16, "600 K": 26, "900 K": 31}, "overlap_of_these_bands_eV": 0.94}, "structure": {"cell": {"a": 12.795, "b": 4.465, "c": 6.703, "beta": 105.2}, "sites": [["Sc", "2a", 0, 0, 0], ["Sc", "2c", 0, 0, 0.5], ["Sc", "4i", 0.3079, 0, 0.4036], ["Sc", "4i", 0.3104, 0, 0.9056], ["Os", "4i", 0.4996, 0, 0.2648], ["C", "8j", 0.1276, 0.1613, 0.3151], ["C", "8j", 0.1287, 0.1608, 0.813]], "relaxed_in": "r²SCAN", "starting_structure": "a measured one from the Crystallography Open Database"}, "ground_state": {"method": "r²SCAN", "program": "dft", "energy_above_hull_meV_per_atom": 0, "magnetic_order": "none"}, "notes_on_the_results": {"notes": ["The bands are r²SCAN's, corrected by a fit to HSE06's own levels at 54 k-points. Near the edges the fit misses a point that is left out of it by about 20 meV, on average.", "The bands have an overlap of 0.94 eV, against an overlap of 0.95 eV in r²SCAN with spin–orbit coupling. A narrow gap or an overlap can change much with the method, and these results with it. HSE06 was made self-consistent on a thin k-mesh, which can widen a narrow gap by about 0.05 eV.", "Within 0.3 eV of their top, the valence bands have maxima at Γ (one valley) and at a point near k = (0.19, 0.24, −0.5) (2 valleys, 0.14 eV lower). Here k is in the reciprocal axes of the conventional cell. Valleys with a barrier of under 15 meV between them count as one.", "BoltzTraP2 interpolated the bands from 597 k-points that symmetry leaves distinct, and misses further points in and around the overlap by about 7 meV.", "If the real crystal has a gap, even HSE06 may leave it too narrow or closed, since the structure was relaxed without one, which can move the bonds that set it.", "The undoped crystal's own electrons and holes change the coefficient by 10 μV/K or more up to 10²¹ per cm³ at 300 K, up to 10²¹ at 600 K and up to 10²¹ at 900 K, and the second set's often at heavier doping and lower temperature too. Those values hang on the overlap, and on giving electrons and holes the same relaxation time.", "The undoped values hang on the overlap, and the coefficient above all on the assumption that electrons and holes have the same relaxation time. At 300 and 600 K the two sets disagree even in its sign, so the bands alone don't settle it.", "The highest power factor is sought among the dopings of 10¹⁷ to 10²¹ per cm³ that give the coefficient the carriers' own sign, and leave the Fermi level within 0.5 eV of the overlap. At 300 and 600 K it is still rising at one of those limits. At 300, 600 and 900 K its coefficient is under 100 μV/K in size, so the carriers' own conduction of heat would leave a poor thermoelectric."]}, "run_times": {"this_property": ["r²SCAN+SOC single point with band energies, 10 runs (16 atoms, 288 k-points): from 51 s (bands at 12 k-points) to 85 s (bands at 100 k-points) on 16 vCPUs (Intel Xeon), summing to 12 min.", "Gaussian-process model of a hybrid's correction to the bands, 4 runs: 1 to 2 s each on 4 vCPUs (AMD EPYC), summing to 7 s.", "HSE06+SOC single point with band energies, 3 runs (16 atoms, 30 k-points, light settings): from 2.5 min (bands at 12 k-points) to 7.1 min (bands at 18 k-points) on 16 vCPUs (Intel Xeon), summing to 12 min.", "BoltzTraP2, band interpolation and Boltzmann transport (16 atoms, 11 bands, 597 irreducible k-points): 9 s on 4 vCPUs (AMD EPYC).", "BoltzTraP2, band interpolation and search for valleys (16 atoms, 11 bands, 597 irreducible k-points): 6 s on 4 vCPUs (AMD EPYC).", "Together these used 6.4 vCPU-hours."]}}